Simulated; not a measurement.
{"formula": "Ba3Sr3InGa2", "space_group": "P-62m", "property": "orbital make-up of the electronic states", "method": {"name": "r²SCAN, with Löwdin's projections of the states", "program": "our DFT code", "known_error": "In our tests on 61 crystals, our DFT code and VASP agreed within 0.05 eV on a centre and 1 point on a share nine times in ten, but another choice of orbitals often changes a share by 10 to 60% of itself, and typically moves a centre by 0.1 eV, or by 0.3 for an early metal's d and 0.7 for a metal's p."}, "notes": ["Our DFT code projects the states on free atoms' orbitals, made orthogonal by Löwdin's method, and our own script averages over energy, so counts and shares are approximate.", "A shell's centre is the mean energy of the middle 80% of its filled states, over all its element's atoms, and its marks are the means around their 10% and 90% points. Its count includes its share of the bonds, so a formally empty shell has one too.", "Energies are from the Fermi level, and states are counted down to −17 eV. A shell may have gaps between its marks, so its centre is a mean and needn't be a level. Weight in a distant band can pull a mark far out, and the centre too.", "Densities of states are of both spins, and are converged to about 5%, except beside narrow peaks and in dips. Those at the Fermi level are averaged over about 0.1 eV, so beside a steep edge they take in its tail.", "The rest of the states lies in shells that aren't named, such as most elements' outer s, or in no orbital, as between the atoms. Most metals' empty p shells aren't projected on, so their neighbours' counts and shares take in part of that weight.", "The empty d shells of Ba and Sr are projected on for the shares, and not for the counts.", "The d shells of Ba and Sr are wide enough to take in part of the neighbours' states, so their weight at the Fermi level can be too high.", "These states are calculated without spin–orbit coupling, which would split Ba 5p and In 5p."], "caution": "The crystal's structure or ground state is in some doubt; see the notes after the results.", "values": {"filled_shells": {"Ba 5p": {"electrons_per_atom": 6.0, "centre_eV": -14.22, "lower_mark_eV": -14.4, "upper_mark_eV": -14.1}, "In 5s": {"electrons_per_atom": 1.6, "centre_eV": -4.94, "lower_mark_eV": -5.1, "upper_mark_eV": -4.0}, "In 5p": {"electrons_per_atom": 3.7, "centre_eV": -0.79, "lower_mark_eV": -1.8, "upper_mark_eV": -0.2}, "Ga 4s": {"electrons_per_atom": 1.7, "centre_eV": -5.48, "lower_mark_eV": -6.0, "upper_mark_eV": -4.4}, "Ga 4p": {"electrons_per_atom": 3.3, "centre_eV": -0.76, "lower_mark_eV": -1.7, "upper_mark_eV": -0.2}}, "states_at_the_fermi_level_per_eV_per_atom": 0.5, "mean_states_per_eV_per_atom_in_ranges_from_the_fermi_level": {"−1.5 to 0 eV": 0.9, "−0.3 to 0 eV": 0.89, "0 to 0.3 eV": 0.56, "0 to 1.5 eV": 0.91}, "shares_at_the_fermi_level_percent": {"Ga 4p": 39, "Ba 5d": 24, "Sr 4d": 18, "In 5p": 12, "the rest": 7}, "states_at_the_fermi_level_per_eV_per_atom_of_its_element": {"Ba 5d": 0.36, "Sr 4d": 0.26, "In 5s": 0.007, "In 5p": 0.55, "Ga 4s": 0.009, "Ga 4p": 0.87}}, "structure": {"cell": {"a": 8.652, "c": 5.638}, "sites": [["Ba", "3f", 0.4169, 0, 0], ["Sr", "3g", 0.7373, 0, 0.5], ["In", "1a", 0, 0, 0], ["Ga", "2d", "1/3", "2/3", 0.5]], "relaxed_in": "r²SCAN", "starting_structure": "a calculated one from the Alexandria database"}, "ground_state": {"method": "r²SCAN", "program": "our DFT code", "energy_above_hull_meV_per_atom": 41, "magnetic_order": "antiferromagnetic"}, "notes_on_the_results": {"notes": ["Within 1.5 eV of the Fermi level the density of states, per eV and atom and averaged over about 0.1 eV, is highest (1.69) at +1.15 eV. Within 1.5 eV of the Fermi level it is lowest (0.16) at +0.65 eV.", "The remaining notes are on the crystal's structure and ground state.", "Only some starts reach its moments, and DFT often gives such a metal moments that the real one lacks, so this one's may not be real.", "In its magnetic order, a distortion strains the crystal by up to 2.0% and shifts atoms by up to 0.08 Å, which is averaged out in the structure that is given."]}, "run_times": {"this_property": ["Our DFT code, r²SCAN single point with density of states, 2 runs (18 atoms, 105 k-points, 480-point k-mesh for the density of states, spin-polarised): 3.9 to 4.3 min each on 16 vCPUs (AMD EPYC).", "Of these, the runs added for the analysis of the shells (methods run: r²SCAN) used 62 vCPU-minutes.", "Of these, the runs added for the analysis of the Fermi level (methods run: r²SCAN) used 69 vCPU-minutes.", "A calculation may also rest on runs that weren't added for it."]}}